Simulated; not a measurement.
{"formula": "Ag2Mg2F7", "space_group": "Fd-3m", "property": "band gap", "method": {"name": "HSE06, without phonons or spin–orbit coupling", "program": "dft", "known_error": "In our tests HSE06 and r²SCAN disagreed on which magnets are half-metals, as on Co₂MnSi and Co₂FeSi, and we have no test of one spin's gap against measurement."}, "notes": ["HSE06 exaggerates a metal's splitting of the spins, and can make a half-metal of one that really has no such gap, or no moments.", "The calculation keeps the crystal's symmetry, so it could miss a gap that needs orbitals or charges to order, or atoms to pair.", "The remaining notes are on the crystal's structure and ground state.", "Without a U, r²SCAN can turn an insulating oxide or halide with moments into a metal.", "r²SCAN can give a metal moments that are too large, or that the real one lacks, and can choose the wrong order."], "caution": "The crystal's structure or ground state is in some doubt; see the notes after the results.", "values": {"band_gap_eV": 0.0, "gap_of_one_spin_eV": 5.53, "sizes_of_the_largest_moments_within_atomic_spheres_μB": {"Ag": 0.35, "F": 0.19}}, "structure": {"origin_choice": 2, "cell": {"a": 10.264}, "sites": [["Ag", "16c", 0, 0, 0], ["Mg", "16d", 0.5, 0.5, 0.5], ["F", "8a", 0.125, 0.125, 0.125], ["F", "48f", 0.4243, 0.125, 0.125]], "relaxed_in": "r²SCAN", "starting_structure": "a calculated one from the Alexandria database"}, "ground_state": {"method": "r²SCAN", "program": "dft", "energy_above_hull_meV_per_atom": 15, "band_gap_eV": 0.0, "magnetic_order": "ferromagnetic"}, "notes_on_the_results": {"notes": ["It is a half-metal in HSE06: the majority spin has a gap of 5.53 eV, with the Fermi level about 1.8 eV above the gap's lower edge.", "In r²SCAN it is a half-metal too.", "The remaining notes are on the crystal's structure and ground state.", "The Ag ions lie on a symmetry axis and, by a rough count from the net moment, may have their d level partly filled, and no run started from a Jahn–Teller distortion that alternates from ion to ion. So r²SCAN could have missed a gap that needs such a distortion, or an order of the orbitals or charges.", "The ground state's Fermi level lies about 0.1 eV below a gap of about 3.1 eV, with 2 holes between them for every 22 atoms."]}, "run_times": {"this_property": ["HSE06 single point with band energies (22 atoms, 4×4×4 k-mesh, bands at 1 k-point, spin-polarised): 1.8 min on 16 vCPUs (AMD EPYC).", "HSE06 single point with band energies (22 atoms, 4×4×4 k-mesh, bands at 1 k-point, spin-polarised): 2.1 min on 32 vCPUs (AMD EPYC).", "PBEsol+U single point, 2 runs (22 atoms, 2×2×2 k-mesh, spin-polarised): 7 to 8 s each on 4 vCPUs (AMD EPYC).", "PBEsol+U search for the lowest filling of the orbitals (22 atoms, 2×2×2 k-mesh, spin-polarised, light settings): 7 s on 4 vCPUs (AMD EPYC).", "Together these used 97 vCPU-minutes."]}}